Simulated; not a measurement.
{"formula": "Zr3Mn8Al", "space_group": "Cm", "property": "magnetic ground state among collinear orders", "method": {"name": "r²SCAN", "program": "dft", "known_error": "On metals of V to Ni other than oxides and halides in our tests, it told rightly whether a magnet has a net moment or is an antiferromagnet in 82 of 96, made strong magnets' net moments 14% too large on average, and gave moments to 13 of 22 that have no magnetic order. Its competing phases and elements may have used any of our builds. Put on one zero, their energies agreed within 0.13 meV per atom in nine of ten, but about one magnetic run in fifty ended in another state."}, "notes": ["The moments are spins alone, and a site's is that within a sphere whose radius is about 0.4 of its atom's shortest bond.", "A label such as Zr1 counts that element's sites, in the structure's order.", "Moments that are too large can reverse the polarisation's sign, as they do in iron.", "In our tests r²SCAN made most magnetic metals' net moments too large, a few by over half. A weak moment can be several times too large, and even a large one may not be real.", "r²SCAN's large moments on Mn made several metals' volumes over 5% too large in our tests."], "caution": "Some of these results are doubtful; see the notes after them.", "structure": {"cell": {"a": 8.71, "b": 5.254, "c": 8.814, "beta": 108.04}, "sites": [["Zr", "2a", 0, 0, 0], ["Zr", "2a", 0.1223, 0, 0.3751], ["Zr", "2a", 0.5002, 0, 0.5078], ["Mn", "2a", 0.0406, 0, 0.687], ["Mn", "2a", 0.3136, 0, 0.9337], ["Mn", "2a", 0.5468, 0, 0.1841], ["Mn", "2a", 0.8056, 0, 0.4355], ["Mn", "4b", 0.2943, 0.2506, 0.6946], ["Mn", "4b", 0.2982, 0.2511, 0.1865], ["Al", "2a", 0.631, 0, 0.8872]], "relaxed_in": "r²SCAN", "starting_structure": "a calculated one from the Alexandria database"}, "values": {"magnetic_order": "ferrimagnetic", "kind_of_order_is_decided_in_this_method": false, "net_moment_μB_per_formula_unit": 0.12, "magnetisation_T": 0.007, "site_moments_μB": {"Zr1": -0.37, "Zr2": 0.12, "Zr3": 0.35, "Mn2": 3.18, "Mn4": -3.23, "Mn1": 3.29, "Mn5": -3.17, "Mn3": -3.16, "Mn6": 3.14}, "spin_polarisation_at_fermi_level_percent": -4, "list_of_orders": [{"order": "spins opposed in 5/6 of the Mn–Mn pairs at 2.52 Å, 1/3 at 2.59 Å, 1/6 at 2.61 Å, 1/3 at 2.65 Å and 1/3 at 4.29 Å", "energy_meV_per_magnetic_atom": -18.8}, {"order": "spins opposed in 2/3 of the Mn–Mn pairs at 2.52 Å, 2/3 at 2.59 Å, 1/3 at 2.61 Å, 2/3 at 2.65 Å and 2/3 at 4.29 Å", "energy_meV_per_magnetic_atom": -17.1}, {"order": "spins opposed in 2/3 of the Mn–Mn pairs at 2.52 Å, 2/3 at 2.59 Å, 1/3 at 2.61 Å, 2/3 at 2.65 Å and 1/3 at 4.29 Å", "energy_meV_per_magnetic_atom": -16.3}, {"order": "spins opposed in 2/3 of the Mn–Mn pairs at 2.52 Å, 2/3 at 2.59 Å, 2/3 at 2.61 Å, 2/3 at 2.65 Å and 1/3 at 4.29 Å", "energy_meV_per_magnetic_atom": -15.2}, {"order": "spins opposed in all of the Mn–Mn pairs at 2.52 Å, none at 2.59 Å, all at 2.61 Å, none at 2.65 Å and none at 4.29 Å", "energy_meV_per_magnetic_atom": -11.9}, {"order": "the ground state's order (spins opposed in half of the Mn–Mn pairs at 2.52 Å, 2/3 at 2.59 Å, half at 2.61 Å, 2/3 at 2.65 Å and 1/3 at 4.29 Å)", "energy_meV_per_magnetic_atom": -11.0}, {"order": "spins opposed in all of the Mn–Mn pairs at 2.52 Å, none at 2.59 Å, none at 2.61 Å, none at 2.65 Å and none at 4.29 Å", "energy_meV_per_magnetic_atom": 0}]}, "ground_state": {"method": "r²SCAN", "program": "dft", "energy_above_hull_meV_per_atom": 63}, "notes_on_the_results": {"notes": ["By their coarse meshes of k-points, the list's energies can be several meV off.", "The polarisation is averaged over about 0.1 eV, and is negative since it favours the minority spin.", "The crystal's relaxation began in space group R3m with 12 atoms in the primitive cell, and didn't keep that symmetry.", "Another structure of this formula, one from the Materials Project in space group P3m1, lies 25 meV per atom below the crystal.", "The magnetic order is undecided, since the lowest states are too close to rank with confidence. One of them has a net moment of 0.5 μB per formula unit, and the values are for another. Spins are opposed in all of the Mn2–Mn5 pairs at 2.45 Å and in all of the Mn2–Mn3 pairs at 2.49 Å.", "This is the lowest state found from 50 collinear starts. The list's distances and energies, per Mn, are from rougher runs with fewer k-points, on the structure relaxed from parallel spins. With the two compared states relaxed and with the full k-points, this state lies 68 meV per Mn below the state that parallel spins led to. The order that is lowest in the list ends 32 meV per Mn above this one. Some spins of a parallel start turned over by themselves, so there is no relaxed parallel state to compare with. The list leaves out further states, from −14.6 up.", "By our own fit to the orders' energies, the couplings compete. So a non-collinear order, which this search leaves out, may be lower.", "This order ends lower than in the list, after a relaxation that strains the crystal by up to 4.3% and shifts atoms by up to 0.13 Å."]}}